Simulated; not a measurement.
{"formula": "Pb3O2(SeO3)", "space_group": "Cmc2_1", "property": "band gap", "method": {"name": "HSE06, without phonons or spin–orbit coupling, but for the values that name the coupling", "program": "dft", "known_error": "In our tests on 56 compounds of Tl, Pb or Bi, HSE06 without spin–orbit coupling missed the measured gap by 0.5 eV on average, and was usually too wide."}, "notes": ["The change that spin–orbit coupling makes to the gap is from HSE06 made self-consistent with it.", "In our tests on 16 gaps under 4 eV, HSE06 with the coupling was 0.2 eV narrower than measured on average, and it can be 1 eV narrower in an ionic crystal."], "structure": {"cell": {"a": 10.523, "b": 10.64, "c": 5.728}, "sites": [["Pb", "4a", 0, 0.1182, 0], ["Pb", "8b", 0.2469, 0.1146, 0.4993], ["Se", "4a", 0, 0.3721, 0.5542], ["O", "4a", 0, 0.2198, 0.4664], ["O", "8b", 0.1284, 0.4308, 0.4063], ["O", "8b", 0.134, 0.0026, 0.2364]], "relaxed_in": "r²SCAN+rVV10", "starting_structure": "a measured one from the Crystallography Open Database"}, "values": {"band_gap_eV": 3.58, "gap_type": "direct", "valence_top_at": "Γ", "conduction_bottom_at": "Γ", "least_direct_gap_eV": 3.58, "band_gap_with_spin_orbit_eV": 3.36, "least_direct_gap_with_spin_orbit_eV": 3.36}, "ground_state": {"method": "r²SCAN+rVV10", "program": "dft", "energy_above_hull_meV_per_atom": 0, "band_gap_eV": 3.0, "band_gap_with_spin_orbit_eV": 2.78, "magnetic_order": "none"}, "run_times": {"this_property": ["HSE06 single point with band energies (18 atoms, 16 k-points, bands at 1 k-point): 31 s on 16 vCPUs (AMD EPYC).", "HSE06 single point (18 atoms, 3×3×3 k-mesh): 23 s on 16 vCPUs (AMD EPYC).", "HSE06+SOC single point (18 atoms, 3×3×3 k-mesh): 2.4 min on 16 vCPUs (AMD EPYC).", "Together these used 53 vCPU-minutes."]}}